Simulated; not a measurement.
{"formula": "Ba2YTaO6", "space_group": "Fm-3m", "property": "the electronic and static permittivities, Born charges and optical vibrations at Γ", "method": {"name": "the dielectric response, starting from the crystal as relaxed in r²SCANh", "program": "our DFT code", "run_in": "r²SCANh", "as_run": ["Our DFT code calculated the response to a field and the vibrations at Γ by perturbation theory in r²SCANh, for the relaxed crystal."], "by_quantity": ["birefringence: r²SCANh, of the electrons alone, at long wavelengths; in size", "refractive index: r²SCANh, of the electrons alone, at long wavelengths"], "in_general": "Perturbation theory gives the electronic permittivity and, except in most magnets, the Born charges. Where it can't take the ground state's functional, another stands in. Harmonic vibrations give the ions' part. Against measurements, r²SCAN's electronic permittivity was typically 5% off (HSE06's 2%), at worst 31% high or 66% low, and the top frequency 3%. Across 120 crystals, r²SCAN's static permittivity was typically 4% off below 20, and 21% above. Our DFT code gives the electrons' response and force constants. A repeat uses VASP. Our own scripts take slopes where runs give only forces or Berry phases, impose symmetry and sum rules, find the modes, and apply Gonze and Lee's formulas."}, "notes": ["Our DFT code calculated the response to a field and the vibrations at Γ by perturbation theory in r²SCANh, for the relaxed crystal."], "caution": "Some of these results are doubtful; see the notes after them.", "structure": {"cell": {"a": 8.442}, "sites": [["Ba", "8c", 0.25, 0.25, 0.25], ["Y", "4a", 0, 0, 0], ["Ta", "4b", 0.5, 0.5, 0.5], ["O", "24e", 0.2644, 0, 0]], "relaxed_in": "r²SCANh", "starting_structure": "a calculated one from the Materials Project"}, "values": {"electronic_permittivity": 4.08, "static_permittivity": null, "refractive_index": 2.021, "birefringence": 0, "lowest_optical_vibration_at_Γ_in_cm⁻¹": -70, "highest_vibration_at_Γ_without_the_longitudinal_shift_in_cm⁻¹": 838, "highest_vibration_at_Γ_with_the_longitudinal_shift_in_cm⁻¹": 838}, "notes_on_the_results": {"notes": ["Electronic permittivity ε∞, with the ions held: 4.08. Well below the gap and above the vibrations, the mean gives a refractive index of 2.021.", "Born charges in e, as means over directions: Ba +2.71, Y +4.57, Ta +6.59, O −2.76 (principal values −4.42, −1.94 and −1.94).", "The static permittivity is too unsure to count as a result. A vibration at Γ is imaginary, at 70i cm⁻¹, so in r²SCANh the crystal would distort, unless zero-point motion or heat holds it. The ions' response holds only at a minimum. Moving the atoms along the vibration at 70i cm⁻¹ would lower the space group to I4/m, R-3 or C2/m, or further, depending on how its components are combined. As calculated, the static permittivity would be 41.3.", "Optical vibrations at Γ, without the longitudinal shift, in cm⁻¹: 70i (×3), 93* (×3), 96 (×3), 193 (×3), 210* (×3), 265* (×3), 384 (×3), 543* (×3), 585 (×2), 838. Those marked * are infrared-active. The lowest one's kinetic energy is 100% O, and the highest one's 100% O. With the field that a long polar wave brings, the polar vibrations reach 708 cm⁻¹ at most, so the highest frequency is still the 838 of one that isn't polar."], "on_the_method": {"caveats": ["The static permittivity is too unsure to count as a result. A vibration at Γ is imaginary, at 70i cm⁻¹, so in r²SCANh the crystal would distort, unless zero-point motion or heat holds it."]}}, "run_times": {"this_calculation": ["Our DFT code, r²SCANh DFPT Γ-point phonons with their ground state (10 atoms, 4×4×4 k-mesh): 3.1 min on 16 vCPUs (AMD EPYC).", "Our DFT code, r²SCANh single point (10 atoms, 16 k-points): 5 s on 16 vCPUs (AMD EPYC).", "Our DFT code, r²SCANh DFPT permittivity and Born charges with their ground state, 2 runs (10 atoms): 15 s (16 k-points) and 81 s (4×4×4 k-mesh) on 16 vCPUs.", "Together these used 76 vCPU-minutes."]}}